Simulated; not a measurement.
{"formula": "Ti6GeBi2", "space_group": "P-62m", "property": "relaxed structure and formation energy", "method": {"name": "r²SCAN", "program": "dft", "known_error": "On compounds other than oxides and halides in our tests, it missed measured formation enthalpies by 0.06 eV per atom and volumes by 1.6% on average. Its competing phases and elements may have used one too. Put on one zero, their energies agreed within 0.13 meV per atom in nine of ten, but about one magnetic run in fifty ended in another state."}, "notes": ["A learned potential took the relaxation's first steps, and DFT finished it. No distortion of lower symmetry was looked for, except any that an order of spins or orbitals brings, so the crystal may be unstable against one.", "The values with spin–orbit coupling rest on a further run, with no atom moved. All the others leave it out. In our tests on four compounds of Pb, formation energies lay 0.12 eV per atom below measured enthalpies on average without the coupling, and 0.03 below with it.", "The hull is built from a list of measured and predicted phases of these elements, in the same method. Most of those were relaxed by a learned potential and then loosely by DFT, which in a few left the potential's cell as it was.", "In our tests the cohesive energies of 22 transition metals missed by 0.4 eV per atom on average, and a compound carries its elements' errors in proportion.", "Without spin–orbit coupling, which lowers free atoms of Tl, Pb, Bi and Po, the cohesive energy is too high.", "The states at the Fermi level are averaged over about 0.1 eV.", "A label such as Ti1 counts that element's sites, in the structure's order.", "The formation energy is relative to ω-Ti (lower in r²SCAN than its usual form), diamond Ge and rhombohedral Bi.", "Our list of phases has no other structure of this formula, so none was compared."], "values": {"formation_energy_eV_per_atom": -0.377, "energy_above_hull_meV_per_atom": 12, "cohesive_energy_eV_per_atom": 4.44, "band_gap_eV": 0.0, "states_at_fermi_level_per_eV_per_atom": 0.58, "unenhanced_sommerfeld_coefficient_mJ_per_K2_per_mol_of_atoms": 1.37, "density_g_per_cm3": 7.63, "volume_Å3_per_atom": 18.81, "magnetic_order": "none", "formation_energy_with_spin_orbit_eV_per_atom": -0.356, "band_gap_with_spin_orbit_eV": 0.0, "states_at_fermi_level_with_spin_orbit_per_eV_per_atom": 0.59, "dimensions_of_bonding": 3, "is_polar": false, "nearest_neighbours_Å": {"Ti–Ge": 2.53, "Ti–Bi": 2.82}, "neighbours": {"Ti1": "1 Ge at 2.74 Å, 4 Bi at 2.94 Å and 6 Ti (4 at 3.05 and 2 at 3.35 Å)", "Ti2": "2 Ge at 2.53 Å (97° apart), 2 Bi at 2.82 Å and 8 Ti (2 at 2.92, 4 at 3.05 and 2 at 3.35 Å)", "Ge": "9 Ti (6 at 2.53 and 3 at 2.74 Å) [tricapped trigonal prism]", "Bi": "9 Ti (3 at 2.82 and 6 at 2.94 Å)"}, "shortest_distances_of_other_pairs_Å": {"Ge–Ge": 3.78, "Bi–Bi": 3.78}, "lowest_mixture_of_other_formulas": [{"formula": "Ti2Bi", "space_group": "I4/mmm", "share_of_atoms": 0.667, "formation_energy_eV_per_atom": -0.248, "structure_is_from": "the Materials Project"}, {"formula": "Ti2Ge", "space_group": "P-62m", "share_of_atoms": 0.333, "formation_energy_eV_per_atom": -0.67, "structure_is_from": "Alexandria"}], "energy_above_that_mixture_meV_per_atom": 12}, "structure": {"cell": {"a": 7.191, "c": 3.779}, "sites": [["Ti", "3f", 0.3804, 0, 0], ["Ti", "3g", 0.7655, 0, 0.5], ["Ge", "1a", 0, 0, 0], ["Bi", "2d", "1/3", "2/3", 0.5]], "relaxed_in": "r²SCAN", "before_relaxation": {"source": "a guess, made by putting other elements into another crystal's structure, and relaxing or resizing it with learned potentials", "space_group": "P-62m", "cell": {"a": 7.221, "c": 3.761}, "sites": [["Ti", "3f", 0.3769, 0, 0], ["Ti", "3g", 0.7667, 0, 0.5], ["Ge", "1a", 0, 0, 0], ["Bi", "2d", "1/3", "2/3", 0.5]]}}, "notes_on_the_results": {"notes": ["The relaxed crystal is itself among the listed phases, one built by analogy with a form of Ti₆Bi₂P.", "No lower state came from starting with parallel or opposed spins."]}, "run_times": {"relaxation_and_ground_state": ["The learned potential PET-MAD, first guess at the structure, which DFT may not use (9 atoms): 14 s on 4 vCPUs (AMD EPYC).", "r²SCAN single point, 7 runs (9 atoms): from 19 s (432 k-points, light settings) to 39 s (396 k-points, spin-polarised, light settings) on 4 vCPUs (AMD EPYC), summing to 3.4 min.", "r²SCAN single point, 5 runs (spin-polarised, light settings): from 21 s (9 atoms, 396 k-points) to 68 s (18 atoms, 216 k-points) on 16 vCPUs (AMD EPYC), summing to 3.9 min.", "r²SCAN relaxation (9 atoms, 250 k-points, 6 steps): 29 s on 4 vCPUs (AMD EPYC).", "r²SCAN single point with band energies (9 atoms, 396 k-points, bands at 128 k-points): 19 s on 16 vCPUs (AMD EPYC).", "r²SCAN single point with density of states (9 atoms, 128 k-points, 1,024-point k-mesh for the density of states): 21 s on 4 vCPUs (AMD EPYC).", "r²SCAN+SOC single point with density of states (9 atoms, 128 k-points, 1,024-point k-mesh for the density of states): 40 s on 16 vCPUs (AMD EPYC).", "Together these used 96 vCPU-minutes."]}}